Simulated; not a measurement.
{"formula": "PdPtAu", "space_group": "C2/m", "property": "plasma frequency and Fermi velocity", "method": {"name": "r²SCAN", "program": "The DFT code and BoltzTraP2 26.3.1", "known_error": "In our tests on 28 metals, its plasma frequencies missed the measured ones by 13% in the median and were mostly too high, most of all in the magnets Fe and FeSn, at 1.7 and 2.6 times the measured."}, "notes": ["BoltzTraP2 interpolated the bands from 4730 irreducible k-points. The sums over the Fermi surface are at 300 K, without spin–orbit coupling. The plasma frequency is Drude's, unscreened. All electrons are taken to have one mean free path λ, which isn't calculated. Correlations that make electrons heavier are left out."], "values": {"plasma_frequency_eV": 4.77, "rms_fermi_velocity_1e5_m_per_s": 3.97, "resistivity_times_mean_free_path_1e-16_ohm_m2": 10.6, "lowest_plasma_frequency_eV": 3.84, "highest_plasma_frequency_eV": 5.33, "resistivity_times_mean_free_path_along_best_axis_1e-16_ohm_m2": 8.39, "resistivity_times_mean_free_path_along_worst_axis_1e-16_ohm_m2": 15.9}, "structure": {"cell": {"a": 8.838, "b": 3.929, "c": 5.723, "beta": 106.68}, "sites": [["Pd", "4i", -0.0004, 0, 0.2576], ["Pt", "4i", 0.3346, 0, 0.4246], ["Au", "4i", 0.3345, 0, 0.9173]], "relaxed_in": "r²SCAN", "starting_structure": "a calculated one from the Alexandria database"}, "ground_state": {"method": "r²SCAN", "program": "dft", "energy_above_hull_meV_per_atom": 54, "magnetic_order": "none"}, "notes_on_the_results": {"notes": ["The plasma frequency is 5.33 eV at 9° from the normal to the ab plane, 5.02 along b and 3.84 at 9° from a, with a root mean square of 4.77. On their own k-mesh, these sums have 0.88 states per eV and atom at the Fermi level.", "The resistivity times λ is 8.39 × 10⁻¹⁶ Ω m² along b, 9.85 at 12° from the normal to the ab plane and 15.9 at 12° from a, with a harmonic mean of 10.6."]}, "run_times": {"this_property": ["r²SCAN single point with band energies (6 atoms, 480 k-points, bands at 239 k-points): 22 s on 4 vCPUs (AMD EPYC).", "r²SCAN single point with band energies, 10 runs (6 atoms, 480 k-points): from 11 s (bands at 320 k-points) to 17 s (bands at 1,182 k-points) on 16 vCPUs, summing to 2.2 min.", "BoltzTraP2, band interpolation and Boltzmann transport, 3 runs (6 atoms): from 14 s (9 bands, 239 irreducible k-points) to 24 s (8 bands, 1,690 irreducible k-points) on 4 vCPUs (AMD EPYC), summing to 52 s.", "BoltzTraP2, band interpolation and Boltzmann transport (6 atoms, 9 bands, 4,730 irreducible k-points): 60 s on 32 vCPUs (AMD EPYC).", "Together these used 73 vCPU-minutes."]}}